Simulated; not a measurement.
{"formula": "Zr4InC2Se", "space_group": "P-6m2", "property": "Bader charges", "method": {"name": "r²SCAN, with Bader's analysis of the density", "program": "our DFT code", "known_error": "In our tests on over 100 crystals, our DFT code's and VASP's mean charges of an element differed by 0.01 e in the median, and by about 0.3 e at most, in perchlorates, where our DFT code's match a calculation with all the electrons."}, "notes": ["Sites are numbered by element in the order of the structure's list, and are given only where an element's atoms differ by 0.05 e or more.", "A Bader charge is not an oxidation state: in a salt it's usually smaller, and in an alloy it also counts how the atoms share the space.", "Our own script averages the atoms' charges, and gives any maximum of the density on a bond between two like atoms of a non-metal or metalloid to those atoms.", "Electrons between the atoms, as in an electride, count as an atom's unless the density has a maximum there."], "values": {"mean_charges_e": {"Zr": 1.68, "In": -0.96, "C": -2.24, "Se": -1.3}, "charges_of_unlike_sites_e": {"Zr1": 1.77, "Zr2": 1.6}, "mean_basin_volumes_Å3": {"Zr": 13.9, "In": 30.0, "C": 15.3, "Se": 23.6}}, "structure": {"cell": {"a": 3.421, "c": 13.788}, "sites": [["Zr", "2g", 0, 0, 0.358], ["Zr", "2h", "1/3", "2/3", 0.1807], ["In", "1a", 0, 0, 0], ["C", "2i", "2/3", "1/3", 0.2688], ["Se", "1d", "1/3", "2/3", 0.5]], "relaxed_in": "r²SCAN", "starting_structure": "a calculated one from the Open Quantum Materials Database"}, "ground_state": {"method": "r²SCAN", "program": "our DFT code", "energy_above_hull_meV_per_atom": 3, "magnetic_order": "none"}, "run_times": {"this_property": ["Our DFT code, r²SCAN single point with Bader charges (8 atoms, 900 k-points): 25 s on 4 vCPUs (AMD EPYC)."]}}